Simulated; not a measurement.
{"formula": "Cd3ZnO4", "space_group": "Pmn2_1", "property": "electric field gradients and quadrupole couplings", "method": {"name": "r²SCAN", "program": "dft", "known_error": "In our tests on 74 crystals, 83 quadrupole couplings of various elements lay typically 10% from the measured ones, and within 25% four times in five, though small ones can be far off."}, "notes": ["The gradients are for atoms at rest. Vzz is the tensor's principal value of largest size. A coupling is the size of eQVzz/h, for the isotope's tabulated quadrupole moment Q (Stone, IAEA, INDC(NDS)-0833, 2021). A site's number counts its element's sites in the structure's order.", "The remaining notes are on the crystal's structure and ground state.", "The gap of an oxide of Zn, Cd, In or tetravalent Sn in r²SCAN is often half the real one."], "caution": "Some of these results are doubtful; see the notes after them.", "values": {"sites": {"Cd1": {"Vzz_1e21_V_per_m2": 2.92, "asymmetry": 0.33}, "Cd2": {"Vzz_1e21_V_per_m2": 2.66, "asymmetry": 0.62}, "Zn": {"Vzz_1e21_V_per_m2": 0.61, "asymmetry": 0.12, "Vzz_axis": "at 23° to its shortest bond (to O)", "isotope": "67Zn", "quadrupole_coupling_size_MHz": 1.8, "highest_NQR_line_MHz": 0.537}, "O1": {"Vzz_1e21_V_per_m2": 1.34, "asymmetry": 0.1, "isotope": "17O", "quadrupole_coupling_size_MHz": 0.828, "highest_NQR_line_MHz": 0.248}, "O2": {"Vzz_1e21_V_per_m2": 0.33, "asymmetry": 0.39, "isotope": "17O", "quadrupole_coupling_size_MHz": 0.204, "highest_NQR_line_MHz": 0.059}, "O3": {"Vzz_1e21_V_per_m2": -1.01, "asymmetry": 0.95, "isotope": "17O", "quadrupole_coupling_size_MHz": 0.628, "highest_NQR_line_MHz": 0.167}}}, "structure": {"cell": {"a": 7.052, "b": 6.117, "c": 5.57}, "sites": [["Cd", "2a", 0, 0.1581, 0], ["Cd", "4b", 0.2477, 0.3307, 0.498], ["Zn", "2a", 0, 0.8292, 0.4963], ["O", "2a", 0, 0.1361, 0.6028], ["O", "2a", 0, 0.8259, 0.1433], ["O", "4b", 0.233, 0.6771, 0.6003]], "relaxed_in": "r²SCAN", "starting_structure": "a calculated one from the Alexandria database"}, "ground_state": {"method": "r²SCAN", "program": "dft", "energy_above_hull_meV_per_atom": 62, "magnetic_order": "none"}, "notes_on_the_results": {"notes": ["Among the atoms of Zn, Vzz lies along 2 different directions.", "Where the asymmetry is near 1, Vzz's sign and axis say little."]}, "run_times": {"this_property": ["r²SCAN single point with electric field gradients (16 atoms, 160 k-points): 20 s on 4 vCPUs (AMD EPYC)."]}}